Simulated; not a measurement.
{"formula": "C22H12F8N6NiO2", "space_group": "P-1", "property": "Bader charges", "method": {"name": "r²SCAN+rVV10, with Bader's analysis of the density", "program": "our DFT code", "known_error": "In our tests on over 100 crystals, our DFT code's and VASP's mean charges of an element differed by 0.01 e in the median, and by about 0.3 e at most, in perchlorates, where our DFT code's match a calculation with all the electrons."}, "notes": ["Sites are numbered by element in the order of the structure's list, and are given only where an element's atoms differ by 0.05 e or more.", "A Bader charge is not an oxidation state: in a salt it's usually smaller, and in an alloy it also counts how the atoms share the space.", "Our own script averages the atoms' charges, and gives any maximum of the density on a bond between two like atoms of a non-metal or metalloid to those atoms."], "caution": "The crystal's structure or ground state is in some doubt; see the notes after the results.", "structure": {"cell": {"a": 5.52, "b": 8.794, "c": 11.018, "alpha": 101.29, "beta": 103.35, "gamma": 101.65}, "sites": [["Ni", "1a", 0, 0, 0], ["C", "2i", 0.0085, 0.9641, 0.2552], ["C", "2i", 0.0882, 0.8793, 0.3571], ["C", "2i", 0.1428, 0.2485, 0.6399], ["C", "2i", 0.2331, 0.8651, 0.8055], ["C", "2i", 0.2634, 0.4341, 0.2064], ["C", "2i", 0.3464, 0.3829, 0.099], ["C", "2i", 0.3459, 0.3867, 0.3186], ["C", "2i", 0.3663, 0.7871, 0.9864], ["C", "2i", 0.3974, 0.7581, 0.7784], ["C", "2i", 0.4846, 0.7116, 0.6728], ["C", "2i", 0.4824, 0.7111, 0.8908], ["O", "2i", 0.4034, 0.7707, 0.0963], ["N", "2i", 0.0719, 0.9339, 0.1488], ["N", "2i", 0.1362, 0.9324, 0.7176], ["N", "2i", 0.2129, 0.8785, 0.9294], ["H", "2i", 0.0815, 0.3099, 0.5662], ["H", "2i", 0.1653, 0.967, 0.4508], ["H", "2i", 0.1896, 0.8575, 0.1484], ["H", "2i", 0.2405, 0.8242, 0.3382], ["H", "2i", 0.2251, 0.3358, 0.7333], ["H", "2i", 0.2936, 0.1939, 0.6178], ["F", "2i", 0.0951, 0.5227, 0.2011], ["F", "2i", 0.2489, 0.4207, 0.9906], ["F", "2i", 0.2532, 0.4327, 0.4168], ["F", "2i", 0.4223, 0.7588, 0.5651]], "relaxed_in": "r²SCAN+rVV10", "starting_structure": "a measured one from the Crystallography Open Database"}, "values": {"mean_charges_e": {"Ni": 1.01, "C": 0.59, "O": -1.2, "N": -1.27, "H": 0.11, "F": -0.67}, "charges_of_unlike_sites_e": {"C1": 1.21, "C2": 0.04, "C3": -0.01, "C4": 1.19, "C5": 0.65, "C6": 0.65, "C7": 0.64, "C8": 1.44, "C9": 0.04, "C10": 0.64, "C11": 0.03, "N1": -1.32, "N2": -1.31, "N3": -1.19, "H1": 0.04, "H2": 0.05, "H3": 0.5, "H4": 0.03, "H5": 0.02, "H6": 0.02}, "mean_basin_volumes_Å3": {"Ni": 11.5, "C": 7.8, "O": 16.5, "N": 13.8, "H": 6.0, "F": 14.8}}, "ground_state": {"method": "r²SCAN+rVV10", "program": "our DFT code", "energy_above_hull_meV_per_atom": 315, "magnetic_order": "none"}, "notes_on_the_results": {"notes": ["The remaining notes are on the crystal's structure and ground state.", "Its volume ends 5% smaller than in the measured structure from which it began. The calculation leaves out thermal and zero-point expansion.", "In our tests on crystals of molecules, so narrow a gap in r²SCAN+rVV10 was typically 40 to 50% narrower than HSE06's."]}, "run_times": {"this_property": ["Our DFT code, r²SCAN+rVV10 single point with Bader charges (51 atoms, 84 k-points): 89 s on 16 vCPUs (Intel Xeon)."]}}